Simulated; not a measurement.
{"film": "amorphous In–Zn oxide (In:Zn = 1:1)", "defect": "a proton", "series": "Protons in whole cells of amorphous In–Ga–Zn oxides, from film to film", "method": "Plane-wave PAW DFT in our DFT code, at the one k-point (¼, ¼, ¼) and at the film's own fixed lattice. r²SCAN found the structures, with the middle of a smooth cutoff at 330 eV in the searches and then at 540 eV. HSE06, DD-PBE0 and HISS are single points at those structures, at 510 eV. DD-PBE0 has 1/ε∞ = 0.248 of exact exchange, by the film's calculated ε∞, and HISS is a double range-separated hybrid. An even number of electrons was relaxed without spin, and then tested for a lower magnetic state in r²SCAN, but not in the hybrids. \"HSE06, relaxed\" has each structure converged again in HSE06. The search alone was at the k-point (½, ½, ½). A site is named by the metals about its O in the perfect film. The proton was relaxed from three starts on every O, and from more on the lower ones, with no anneal of the film. The hydride was relaxed in holes throughout the cell, and again about the lowest. A minimum or a hop wasn't kept if its atoms that move over 0.5 Å are 20 or more, and form a chain across the cell, and so join their own images. A glass can relax for good when it's disturbed. So at low or limiting minima the defect was undone and the film relaxed, and any gain of over 0.05 eV was added back there, and at each minimum that is nearer to that film than to the first. That test can miss a gain, so a low site may still owe some of its depth to one. It can also find a gain that a form hadn't taken, which puts that form too high. At −1, H was also searched throughout the cell as a hydroxyl beside two electrons that metals trap, mostly by drawing two metals together as the O between them made way. That search was at (¼, ¼, ¼), and passed over any form whose undoing left the glass itself lower. Each such form has its own correction for images. It had no hops, so how fast it arises is unknown. Hops between those minima were then tried in rounds, the likeliest to carry the flow first, by nudged elastic bands or from guessed saddles, and each saddle was converged and relaxed down both sides. It gets the lesser of their gains, and lies no lower than either. A converged elastic band also joins its own ends, at its top, and a low one that failed to was run longer, with twice the images. A band can step over a narrow saddle or a gain, or pass through a minimum or a hop that spans the cell, and so may join its ends too low. The search paired only minima whose O lie within 3.5 Å in the perfect film, and tried at most two hops between two O. But the film can shift two O together, so a last stage also allowed pairs whose O lie further apart, and any hop that was guessed to be low. It tried those that were likely to lower the way across, in up to six rounds. The long-range barrier is the top of the lowest way that was found from a site to its own periodic image, over the cell's lowest site, without the zero-point energy. The diffusivity D is that of one defect in equilibrium on the whole periodic network, as the mean of three axes. The search aims at the lowest way in any direction, so D is often that of one channel, which repeats from cell to cell. Rates are from harmonic transition-state theory with quantum modes and no thermal expansion, times Skodje and Truhlar's tunnelling factor for a parabolic barrier. A prefactor is one saddle's rate divided by exp(−barrier/kT), so it includes the zero-point energy, which the barrier leaves out. Every method's rate has r²SCAN's prefactor, in which any other mode within 15 cm⁻¹ of zero counts as 15. The modes are the whole cell's, at the search's settings. A site's share of the time includes its vibrations' free energy, and a rate from the lowest site counts only for that site's share. Only the sites and saddles that matter most were converged at 540 eV, and have their own hybrids and modes. The rest keep the search's energies, moved as those moved on average, though a hybrid can reorder them by a few tenths of an eV. A linear fit of ours, of the hybrids' energies to interatomic distances, then picked any further minima of charge +1 that a hybrid might put under the lowest, and up to three of those were converged too. One was passed over if it lay in another relaxed film, or if its own or a neighbour's undoing showed a gain in r²SCAN, or by that fit one of over half its depth in a hybrid. No value is the fit's. It also picked saddles to converge, where their assumed heights made a hybrid's way across seem too low or too high. A step's free energy is never taken as lower than that of either end. Where unconverged minima more than halved D in that way, the weightiest were converged too. A missed hop would make D too low, and a missed deeper site too high. A real film also has rarer and deeper sites than one cell, and other defects that trap, so fewer defects should move more slowly there. A formation energy has the Fermi level at the same method's conduction edge, with the atoms at rest, counts O from ½O₂ and H from ½H₂, and has Kumagai and Oba's correction for a charge's images, as the mean over the cell's converged structures at that charge. The level is the Fermi level at which the lowest forms that were found at the two charges tie, wherever they lie in the cell. It's counted from that edge, so one in the gap is negative. D at the edge is for the Fermi level at the conduction edge, if the proton freely becomes the cell's lowest hydride or, where that was searched, its lowest hydroxyl beside two trapped electrons, which are assumed not to move. It counts H's own three modes in each. A hydride can in fact hop, which may raise it by several decades where the (+1/−1) level is in the gap, while a lower form at −1 would lower it. In, Ga and Zn count as bonded to O within 2.65, 2.35 and 2.5 Å, and to H within 2.45, 2.2 and 2.25. A bond to O is broken or made if it passes that by 0.15 Å on both sides.", "film's_making": "The film is modelled by 7 cubic, periodic and stoichiometric cells of 162 atoms, with no surface and no hydrogen of their own. A learned potential cooled each from a melt, at 10 K/ps from 1,900 to 700 K, at no pressure. 5 more of this film's cells were dropped for beginning to crystallise. r²SCAN relaxed the cells to zero pressure, though a cube keeps a shear stress of about 1 GPa, and aged them: it put a vacancy (neutral, and +2) or a proton at each O, or a hydride beside each metal atom, relaxed, undid that and relaxed again, and kept any form that was over 0.04 eV lower with no O–O or metal–metal bond. A wider search can still find lower ones. A sputtered or ALD film isn't made so, and its structure may differ.", "known_errors": "In six cells of different compositions, r²SCAN's search went on with more starts at every O and about 70% more hops, but within its limits on which minima it pairs. That moved the barrier by at most 0.04 eV (3%), and D at 300 °C by at most 0.4 of a decade. An anneal by a learned potential, of 32 ps at up to 900 K, then led to a deeper site in two, by 0.12 and 0.18 eV (9 and 15% of the barrier, and about a decade in D), or in all six, by up to 0.5, if changes that span the cell count. In 14 cells the lowest site and the two weightiest saddles were converged again in a cell eight times as large, in r²SCAN at the lower cutoff and with no new search. The heights of 27 saddles moved by 0.12 eV (root mean square; 9% of the mean barrier), and by up to 0.3, while 1 didn't converge. None of those cells was of lowered density. Some of a site's depth in a hybrid may be a gain of the film's that r²SCAN lacks. The remaining tests were of single hops in such films. At the full cutoff and with opposite finite differences, 12 hops' r²SCAN prefactors moved by 0.08 of a decade (root mean square; 20%), but the harmonic approximation itself wasn't tested. At the same structures, 31 r²SCAN barriers differed in VASP by 0.05 eV (root mean square; 6%). Against the RPA at the same structures, 36 barriers of defects with H were on average 12% lower in r²SCAN, and 7 to 8% in HSE06 and DD-PBE0, while HISS's scattered by 12%. For 24 of bare vacancies, the root mean square difference was 5% in HSE06 and DD-PBE0, 10% in r²SCAN and 14% in HISS.", "lab_check": "For H⁺ in crystalline In₂O₃, HSE06's diffusivity at 450 °C was 6 times the measured one, within our bar of 30 times, but its activation energy was 44% (0.21 eV) too high, which misses our bar of 25%. In amorphous InGaZnO₄, HSE06's diffusivity (a geometric mean of eight cells) was off from four measured ones by a factor of 12 (from the logarithms' root mean square), within the bar of 30, being about 12 times too low at 100 °C and 19 times too high at 400. Its activation energy was 54% (0.44 eV) over the slope through those four, which misses the bar of 25%, and the other methods' were 46 to 68% over. The search was widened after the first comparison, in which HSE06 had a factor of 14 and 61%. The four are from one study, by way of a later paper's figure, of films rich in H whose ratio we took to be 1:1:1, and don't lie on one line: deuterium's slope up to 200 °C is 0.89 eV, and H's from 300 °C is 1.29. In crystalline ZnO, where we set no bar as measured slopes disagree, HSE06's diffusivity at 300 °C was about 85 times two measured ones, which traps may lower. Models of films' anneals and transistors' drift that were built on like calculations have missed their tests against measurements.", "cell": {"name": "cell 6", "atoms": "In36 Zn36 O90", "side_Å": 12.78, "film's_density_g/cm³": 6.32, "defects_per_cm³": "5e+20"}, "search": "408 relaxations and 375 tried hops (15 of them in the last stage) gave 332 minima and 243 saddles that were kept. Of those, 7 sites and 12 tops were converged at 540 eV and kept, which in r²SCAN at 300 °C have 94% of the defect's time and 83% of the resistance. The main ones are given.", "lowest_sites": [{"site": "O 161 (In4)", "hydrogen": [{"nearest_O_Å": 1.013, "next_O_Å": 1.52, "between_those_O_Å": 2.53, "nearest_O's_metals": "In at 2.09 Å (5 O), In at 2.31 Å (6 O), In at 2.39 Å (6 O)", "Bader_charge_e": 0.63}], "film's_change": {"furthest_move": "In by 0.96 Å", "move_over_0.5_Å": "3 In, 3 O and 4 Zn", "bonds_broken": "1 In–O and 4 Zn–O", "bonds_made": "4 In–O and 3 Zn–O"}, "over_the_lowest_eV": {"r²SCAN": 0.0, "HSE06": 0.0, "DD-PBE0": 0.0, "HISS": 0.03, "HSE06, relaxed": 0.0}, "share_of_the_defect's_time_in_r²SCAN": {"100 °C": "59%", "400 °C": "21%"}}, {"site": "O 85 (In3Zn)", "hydrogen": [{"nearest_O_Å": 0.987, "next_O_Å": 1.81, "between_those_O_Å": 2.77, "nearest_O's_metals": "In at 2.19 Å (5 O), In at 2.27 Å (6 O), In at 2.29 Å (6 O)", "Bader_charge_e": 0.62}], "film's_change": {"furthest_move": "Zn by 1.05 Å", "move_over_0.5_Å": "2 Zn, 1 In and 1 O", "bonds_broken": "1 In–O and 2 Zn–O", "bonds_made": "2 In–O and 2 Zn–O"}, "over_the_lowest_eV": {"r²SCAN": 0.09, "HSE06": 0.02, "DD-PBE0": 0.02, "HISS": 0.02, "HSE06, relaxed": 0.06}, "share_of_the_defect's_time_in_r²SCAN": {"100 °C": "5%", "400 °C": "7%"}}, {"site": "O 129 (InZn2)", "hydrogen": [{"nearest_O_Å": 0.965, "next_O_Å": 2.6, "between_those_O_Å": 2.86, "nearest_O's_metals": "Zn at 2.01 Å (4 O), Zn at 2.01 Å (4 O), In at 2.28 Å (6 O)", "Bader_charge_e": 0.56}], "film's_change": {"furthest_move": "Zn by 0.29 Å"}, "over_the_lowest_eV": {"r²SCAN": 0.1, "HSE06": 0.09, "DD-PBE0": 0.09, "HISS": 0.1, "HSE06, relaxed": 0.1}, "share_of_the_defect's_time_in_r²SCAN": {"100 °C": "18%", "400 °C": "33%"}}, {"site": "O 136 (In2Zn)", "hydrogen": [{"nearest_O_Å": 0.97, "next_O_Å": 2.2, "between_those_O_Å": 3.07, "nearest_O's_metals": "Zn at 1.96 Å (4 O), In at 2.22 Å (5 O)", "Bader_charge_e": 0.58}], "film's_change": {"furthest_move": "In by 1.09 Å", "move_over_0.5_Å": "2 In and 1 O", "bonds_broken": "4 In–O and 1 Zn–O", "bonds_made": "3 In–O"}, "over_the_lowest_eV": {"r²SCAN": 0.17, "HSE06": 0.09, "DD-PBE0": 0.08, "HISS": 0.0, "HSE06, relaxed": 0.12}, "share_of_the_defect's_time_in_r²SCAN": {"100 °C": "0%", "400 °C": "3%"}}], "lowest_way_across_in_r²SCAN": {"steps": 16, "sites": "O 78 (In2Zn2), O 157 (In2Zn), O 160 (InZn3), O 104 (In2Zn2), O 94 (InZn3), O 104 (In2Zn2), O 156 (In2Zn2), O 130 (In2Zn2), O 78 (In2Zn2)"}, "limiting_steps": [{"step": "the proton moves to another O", "top": "a saddle", "sites": ["In2Zn2", "In2Zn2"], "H_moves_Å": 1.42, "film's_change": {"furthest_move": "O by 0.54 Å", "move_over_0.5_Å": "1 O", "bonds_broken": "1 In–O"}, "hydrogen": [{"nearest_O_Å": 1.212, "next_O_Å": 1.23, "between_those_O_Å": 2.41, "nearest_O's_metals": "Zn at 2.05 Å (4 O), In at 2.15 Å (6 O), In at 2.17 Å (6 O)", "Bader_charge_e": 0.6}], "atoms_within_3.5_Å_of_the_moving_H_xyz": "H 0.00 0.00 0.00; O 0.99 0.46 -0.53; O -0.74 -0.64 0.74; In 1.70 -0.39 1.31; Zn 0.00 0.09 -2.29; Zn -0.43 2.07 1.49; Zn -0.89 -2.58 0.52; O -1.85 0.61 -2.02; In -2.82 -0.43 -0.24; O 1.20 1.39 2.34; O -0.62 2.94 -0.17; Zn -1.01 -0.69 2.79; In 1.46 2.45 -1.26; O 0.54 -1.68 -2.68; O -1.83 1.15 2.53; O 2.17 -2.37 0.86; O -2.21 -2.39 -0.95", "imaginary_wavenumber_cm⁻¹": 878, "over_the_lowest_site_eV": {"r²SCAN": 1.18, "HSE06": 1.1, "DD-PBE0": 1.11, "HISS": 1.08, "HSE06, relaxed": 1.13}, "prefactor_from_r²SCAN's_lowest_site_THz": {"100 °C": 210.0, "200 °C": 110.0, "300 °C": 72.0, "400 °C": 55.0}, "share_of_the_network's_resistance_in_r²SCAN": {"100 °C": "35%", "400 °C": "21%"}, "sets_the_barrier_in": ["r²SCAN"]}, {"step": "the proton moves to another O", "top": "a saddle", "sites": ["In2Zn", "In2Zn2"], "H_moves_Å": 0.93, "film's_change": {"furthest_move": "O by 0.53 Å", "move_over_0.5_Å": "1 O"}, "hydrogen": [{"nearest_O_Å": 1.173, "next_O_Å": 1.27, "between_those_O_Å": 2.42, "nearest_O's_metals": "Zn at 2.00 Å (4 O), In at 2.12 Å (5 O), In at 2.14 Å (6 O)", "Bader_charge_e": 0.6}], "atoms_within_3.5_Å_of_the_moving_H_xyz": "H 0.00 0.00 0.00; O 0.86 -0.76 -0.25; O -0.70 1.05 0.17; Zn -0.66 0.65 2.02; In 1.70 0.95 -1.19; Zn -0.14 -1.40 -1.85; In 1.26 -1.91 1.52; O -2.00 -0.92 -1.64; O -0.92 -2.31 1.30; O 0.99 -0.13 2.69; In -2.48 1.14 -0.91; O 0.62 0.10 -2.89; O 2.61 1.89 0.44; In -2.88 -1.94 0.20", "imaginary_wavenumber_cm⁻¹": 681, "over_the_lowest_site_eV": {"r²SCAN": 1.06, "HSE06": 0.92, "DD-PBE0": 0.93, "HISS": 0.85, "HSE06, relaxed": 0.94}, "prefactor_from_r²SCAN's_lowest_site_THz": {"100 °C": 9.7, "200 °C": 6.3, "300 °C": 4.7, "400 °C": 3.9}, "share_of_the_network's_resistance_in_r²SCAN": {"100 °C": "16%", "400 °C": "17%"}}, {"step": "the proton moves to another O", "top": "a saddle", "sites": ["In2Zn2", "In2Zn2"], "H_moves_Å": 3.04, "film's_change": {"furthest_move": "Zn by 0.55 Å", "move_over_0.5_Å": "1 Zn", "bonds_broken": "2 Zn–O", "bonds_made": "1 In–O and 2 Zn–O"}, "hydrogen": [{"nearest_O_Å": 1.239, "next_O_Å": 1.24, "between_those_O_Å": 2.47, "nearest_O's_metals": "Zn at 2.05 Å (4 O), In at 2.16 Å (5 O), In at 2.18 Å (6 O)", "Bader_charge_e": 0.59}], "atoms_within_3.5_Å_of_the_moving_H_xyz": "H 0.00 0.00 0.00; O -1.03 -0.41 0.56; O 1.02 0.58 -0.40; Zn 1.79 -0.93 0.69; In -1.49 1.68 0.25; O -1.98 0.71 -1.75; Zn -2.56 -0.86 -0.72; O 0.41 -1.35 -2.44; Zn 1.88 -0.07 -2.10; O -0.04 2.46 1.54; Zn -0.18 -2.73 -1.07; O 1.05 -1.05 2.60; O 1.44 -2.66 0.15; In 2.02 2.01 1.03; In -1.10 -1.38 2.50; In -0.66 0.23 -3.39; O 3.26 0.20 1.20", "imaginary_wavenumber_cm⁻¹": 1103, "over_the_lowest_site_eV": {"r²SCAN": 1.26, "HSE06": 1.2, "DD-PBE0": 1.2, "HISS": 1.21, "HSE06, relaxed": 1.22}, "prefactor_from_r²SCAN's_lowest_site_THz": {"100 °C": 380.0, "200 °C": 160.0, "300 °C": 97.0, "400 °C": 71.0}, "share_of_the_network's_resistance_in_r²SCAN": {"100 °C": "8%", "400 °C": "18%"}}, {"step": "the proton turns on its O", "top": "a saddle", "sites": ["InZn3"], "H_moves_Å": 1.95, "film's_change": {"furthest_move": "Zn by 0.41 Å", "bonds_made": "1 Zn–O"}, "hydrogen": [{"nearest_O_Å": 0.975, "next_O_Å": 2.09, "between_those_O_Å": 3.0, "nearest_O's_metals": "Zn at 2.01 Å (4 O), In at 2.22 Å (6 O), Zn at 2.31 Å (5 O)", "Bader_charge_e": 0.59}], "atoms_within_3.5_Å_of_the_moving_H_xyz": "H 0.00 0.00 0.00; O 0.67 -0.66 0.27; O -1.14 1.74 0.26; Zn -0.16 1.24 1.79; Zn -0.71 -1.73 -1.24; O -0.82 0.06 -2.15; Zn 2.38 0.29 0.72; O -2.49 -1.29 -0.36; Zn -1.04 2.04 -1.75; O 2.55 1.03 -1.11; In 1.26 0.19 -2.70; In 0.95 -2.56 1.38; O 1.74 1.51 2.06; In -3.06 0.91 0.11; O 0.77 -1.96 -2.68; O 0.12 -3.40 -0.49; O -0.99 -2.29 2.41", "imaginary_wavenumber_cm⁻¹": 137, "over_the_lowest_site_eV": {"r²SCAN": 1.16, "HSE06": 1.15, "DD-PBE0": 1.15, "HISS": 1.18, "HSE06, relaxed": 1.17}, "prefactor_from_r²SCAN's_lowest_site_THz": {"100 °C": 51.0, "200 °C": 54.0, "300 °C": 57.0, "400 °C": 60.0}, "share_of_the_network's_resistance_in_r²SCAN": {"100 °C": "0%", "400 °C": "0%"}, "sets_the_barrier_in": ["HSE06", "DD-PBE0", "HSE06, relaxed"]}, {"step": "the film rearranges about the defect", "top": "a saddle", "sites": ["InZn3"], "H_moves_Å": 0.13, "film's_change": {"furthest_move": "Zn by 1.36 Å", "move_over_0.5_Å": "3 Zn", "bonds_broken": "1 In–O and 4 Zn–O", "bonds_made": "1 In–O and 4 Zn–O"}, "hydrogen": [{"nearest_O_Å": 0.974, "next_O_Å": 2.04, "between_those_O_Å": 3.0, "nearest_O's_metals": "Zn at 2.04 Å (4 O), Zn at 2.08 Å (4 O), In at 2.22 Å (6 O)", "Bader_charge_e": 0.57}], "atoms_within_3.5_Å_of_the_moving_H_xyz": "H 0.00 0.00 0.00; O 0.39 -0.32 0.83; O -0.99 0.25 -1.77; Zn -1.03 -1.61 -1.04; Zn -0.35 1.21 2.01; Zn 2.23 0.52 1.05; O -1.41 2.01 0.61; In 1.05 0.38 -2.47; O 2.32 1.17 -0.82; Zn -1.22 2.25 -1.37; O -2.74 -1.11 -0.11; In 0.75 -2.37 1.63; O 0.51 -1.77 -2.44; O -0.09 -3.15 -0.23; O 1.54 1.72 2.39; O 0.46 2.50 -2.37", "imaginary_wavenumber_cm⁻¹": 48, "over_the_lowest_site_eV": {"r²SCAN": 1.1, "HSE06": 1.13, "DD-PBE0": 1.13, "HISS": 1.23, "HSE06, relaxed": 1.15}, "prefactor_from_r²SCAN's_lowest_site_THz": {"100 °C": 44.0, "200 °C": 47.0, "300 °C": 50.0, "400 °C": 53.0}, "share_of_the_network's_resistance_in_r²SCAN": {"100 °C": "0%", "400 °C": "0%"}, "sets_the_barrier_in": ["HISS"]}], "long-range_barrier_eV": {"r²SCAN": 1.18, "HSE06": 1.15, "DD-PBE0": 1.15, "HISS": 1.23, "HSE06, relaxed": 1.17}, "its_range_across_methods": {"eV": 0.08, "percent_of_their_mean": 7}, "that_barrier_plus_the_lowest_site's_formation_energy_eV": {"r²SCAN": -0.23, "HSE06": -0.06, "DD-PBE0": 0.23, "HISS": 0.34, "HSE06, relaxed": -0.02}, "level_(+1/−1)_between_the_lowest_forms,_with_H⁻_alone_at_−1,_from_the_conduction_edge_eV": {"r²SCAN": 1.02, "HSE06": 0.88, "DD-PBE0": 0.58, "HISS": 0.55, "HSE06, relaxed": 0.85}, "that_level_with_the_lower_of_H⁻_and_a_hydroxyl_beside_two_trapped_electrons_eV": {"r²SCAN": 0.8, "HSE06": 0.63, "DD-PBE0": 0.35, "HISS": 0.39, "HSE06, relaxed": 0.58}, "methods_agree_on_that_one's_sign": true, "note_on_it": "In r²SCAN, HSE06, HISS and relaxed HSE06 it rests on a shallow trap, whose electrons the band may take in a larger cell.", "diffusivity": {"100 °C": {"log10_of_D_in_cm²/s": {"r²SCAN": -16.4, "HSE06": -15.9, "DD-PBE0": -16.0, "HISS": -17.4, "HSE06, relaxed": -16.1}, "range_in_decades": 1.4, "log10_of_D_at_the_edge": "the same", "proton's_over_deuteron's_in_r²SCAN": 2.9}, "200 °C": {"log10_of_D_in_cm²/s": {"r²SCAN": -13.5, "HSE06": -13.0, "DD-PBE0": -13.0, "HISS": -14.0, "HSE06, relaxed": -13.1}, "range_in_decades": 1.0, "log10_of_D_at_the_edge": "the same", "proton's_over_deuteron's_in_r²SCAN": 2.4}, "300 °C": {"log10_of_D_in_cm²/s": {"r²SCAN": -11.6, "HSE06": -11.1, "DD-PBE0": -11.2, "HISS": -11.8, "HSE06, relaxed": -11.2}, "range_in_decades": 0.7, "log10_of_D_at_the_edge": "the same", "proton's_over_deuteron's_in_r²SCAN": 2.1}, "400 °C": {"log10_of_D_in_cm²/s": {"r²SCAN": -10.3, "HSE06": -9.9, "DD-PBE0": -9.9, "HISS": -10.3, "HSE06, relaxed": -9.9}, "range_in_decades": 0.4, "log10_of_D_at_the_edge": "the same", "proton's_over_deuteron's_in_r²SCAN": 1.9}}, "Arrhenius_fit_of_D": {"activation_energy_eV": {"r²SCAN": 1.02, "HSE06": 1.01, "DD-PBE0": 1.01, "HISS": 1.18, "HSE06, relaxed": 1.02}, "log10_of_D0_in_cm²/s": {"r²SCAN": -2.7, "HSE06": -2.3, "DD-PBE0": -2.3, "HISS": -1.5, "HSE06, relaxed": -2.2}}, "notes": ["The defect was undone at 70 minima of charge +1, and the film gained under 0.05 eV at each.", "The last stage ended with some hops still worth trying."], "run_times": ["rough r²SCAN relaxations of a search, in our DFT code, 67 runs (162 atoms): 42 to 244 s each on 4 vCPUs (AMD EPYC, Intel Xeon).", "rough r²SCAN searches for saddles, from guesses or nudged elastic bands, with their descents, in our DFT code, 120 runs (163 atoms): 649 to 6,197 s each on 4 vCPUs (AMD EPYC, Intel Xeon).", "rough r²SCAN nudged elastic bands with twice the images, and their saddles and descents, in our DFT code (163 atoms): 545 s on 8 vCPUs (AMD EPYC).", "rough r²SCAN searches for saddles, from guesses or nudged elastic bands, with their descents, in our DFT code, 15 runs (163 atoms): 153 to 1,348 s each on 8 vCPUs (AMD EPYC, Intel Xeon).", "rough r²SCAN relaxations of a search, in our DFT code, 9 runs (162 atoms): 23 to 278 s each on 8 vCPUs (AMD EPYC, Intel Xeon).", "r²SCAN relaxation and single point, in our DFT code, 7 runs (163 atoms): 11 to 15 s each on one H200.", "single points in HSE06, DD-PBE0, HISS, with the search for lower states, in our DFT code, 16 runs (163 atoms): 35 to 43 s each on one H200.", "HSE06 relaxation and single point, in our DFT code, 7 runs (163 atoms): 19 to 21 s each on one H200.", "the whole cell's rough r²SCAN force constants, by finite differences, in our DFT code, 15 runs (163 atoms): 110 to 143 s each on one H200.", "the whole cell's rough r²SCAN force constants, by finite differences, in our DFT code, 4 runs (163 atoms): 136 to 174 s each on one H100.", "r²SCAN saddle search and single point, in our DFT code, 9 runs (163 atoms): 12 to 18 s each on one H200.", "HSE06 saddle search and single point, in our DFT code, 8 runs (163 atoms): 24 to 29 s each on one H200.", "HSE06 saddle search and single point, in our DFT code, 4 runs (163 atoms): 27 to 41 s each on one H100.", "the molecule H₂ in each method, in our DFT code (2 atoms): 56 s on one H200.", "r²SCAN saddle search and single point, in our DFT code, 3 runs (163 atoms): 235 to 448 s each on 8 vCPUs (AMD EPYC, Intel Xeon).", "single points in HSE06, DD-PBE0, HISS, with the search for lower states, in our DFT code, 3 runs (163 atoms): 43 to 63 s each on one H100."]}